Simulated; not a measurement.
{"formula": "SrPd3Ga5", "space_group": "Cmcm", "property": "plasma frequency and Fermi velocity", "method": {"name": "r²SCAN", "program": "The DFT code and BoltzTraP2 26.3.1", "known_error": "In our tests on 28 metals, its plasma frequencies missed the measured ones by 13% in the median and were mostly too high, most of all in the magnets Fe and FeSn, at 1.7 and 2.6 times the measured."}, "notes": ["BoltzTraP2 interpolated the bands from 2024 irreducible k-points. The sums over the Fermi surface are at 300 K, without spin–orbit coupling. The plasma frequency is Drude's, unscreened. All electrons are taken to have one mean free path λ, which isn't calculated. Correlations that make electrons heavier are left out."], "structure": {"cell": {"a": 4.138, "b": 12.847, "c": 12.78}, "sites": [["Sr", "4c", 0, 0.1582, 0.25], ["Pd", "4c", 0, 0.8657, 0.25], ["Pd", "8f", 0, 0.3944, 0.5427], ["Ga", "4a", 0, 0, 0], ["Ga", "8f", 0, 0.2025, 0.56], ["Ga", "8f", 0, 0.4379, 0.1522]], "relaxed_in": "r²SCAN", "starting_structure": "a calculated one from the Alexandria database"}, "values": {"plasma_frequency_eV": 4.34, "rms_fermi_velocity_1e5_m_per_s": 6.36, "resistivity_times_mean_free_path_1e-16_ohm_m2": 17.9, "lowest_plasma_frequency_eV": 2.69, "highest_plasma_frequency_eV": 5.35, "resistivity_times_mean_free_path_along_best_axis_1e-16_ohm_m2": 12.7, "resistivity_times_mean_free_path_along_worst_axis_1e-16_ohm_m2": 39.7}, "ground_state": {"method": "r²SCAN", "program": "dft", "energy_above_hull_meV_per_atom": 78, "magnetic_order": "none"}, "notes_on_the_results": {"notes": ["The plasma frequency is 5.35 eV along a, 4.55 along c and 2.69 along b, with a root mean square of 4.34. On their own k-mesh, these sums have 0.34 states per eV and atom at the Fermi level.", "The resistivity times λ is 12.7 × 10⁻¹⁶ Ω m² along a, 15.6 along c and 39.7 along b, with a harmonic mean of 17.9."]}, "run_times": {"this_property": ["r²SCAN single point with band energies, 11 runs (18 atoms, 180 k-points): from 22 s (bands at 54 k-points) to 2.1 min (bands at 795 k-points) on 16 vCPUs (Intel Xeon), summing to 16 min.", "BoltzTraP2, band interpolation and Boltzmann transport, 5 runs (18 atoms, 10 bands): from 5 s (54 irreducible k-points) to 29 s (2,024 irreducible k-points) on 4 vCPUs (AMD EPYC), summing to 62 s.", "Together these used 4.4 vCPU-hours."]}}